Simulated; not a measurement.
{"step": "MoO(OH)* → MoO2* + H*", "face": "Mo₅Si₃(110)", "about": "Part of a network of reactions for the thermal atomic layer deposition of Mo5Si3 on itself. The slab was cut from the crystal at rev-vdW-DF2's lattice (a = 9.661, c = 4.905 Å), and is 6.8 Å thick, with its lowest 39% of atoms held and Si outermost. In rev-vdW-DF2 it had the lowest surface energy of 18 endings of 3 low-index faces that aren't polar, each in its smallest cell, at chemical potentials midway between those of the film's equilibria with its two neighbouring solids. In rev-vdW-DF2's tests of this slab with Cl, CO and an adatom, a finer k-mesh than the energies' moved an energy of adsorption by up to 0.01 eV (0.7%), a wider cell (where the site was the same) by 0.010 eV (0.5%), and more held layers by 0.11 eV (5.8%), where the percentages are of those energies' mean size.", "method": "Plane-wave PAW DFT in our DFT code. rev-vdW-DF2 made the structures and vibrations, from starts that learned potentials proposed, and r²SCAN+rVV10, optB88-vdW and RPBE are single points on those structures. optB88-vdW is close kin to rev-vdW-DF2, so their agreement shows little, and RPBE has no dispersion, so it binds large fragments too weakly. A star marks what is adsorbed. Each fragment is alone in its cell on a clean face, where a film that grows is crowded and rough. Energies are electronic, with no zero-point energy unless they say so. The slab is Mo30Si24, with its lowest 21 atoms held, in a cell of 1.01 nm² by 22.5 Å, with a dipole correction. Its k-mesh is 2×2 shifted for structures and 3×3 for energies, which are extrapolated from a Gaussian smearing of 0.2 eV. Each energy had a search for lower electronic states. rev-vdW-DF2's also tested for a magnet, and the other methods have spin only where it found one. Wavenumbers are with the slab held still, so by the reduced mass the stretch of a bond to one of its atoms is too low, by up to about half where that atom is much the lighter. Reactants and products are each at their lowest found, and apart, from runs that aren't among those timed here. Atoms count as bonded within 1.22 times the sum of their covalent radii plus 0.1 Å, and hollows of different stacking aren't told apart.", "search": "The learned potential PET-MAD began 18 scans and 40 guesses with the bonds half made, and refined the lowest, which it also tried at 24 other places. Another learned potential climbed from 32 copies of the lowest tops. DFT tried 4 of the lowest paths, and a lower one may exist. Moves between sites and conformers are taken to be faster than the step. One calculator jumped between all these structures, which is the likely cause of any warning on its trajectory's energy.", "known_errors": ["Against 15 barriers of small molecules on Ru, Rh, Ir and NiAl, derived from measurements (three are those of functionals that match molecular beams, one of them RPBE), the mean absolute error was 0.41 eV (46% of the mean size) in rev-vdW-DF2, 0.50 (55%) in r²SCAN+rVV10, 0.35 (39%) in optB88-vdW and 0.16 (18%) in RPBE. On average rev-vdW-DF2 put the 7 from the gas 0.56 eV (77%) too low, the 5 splittings on the surface 0.29 eV (31%) too low and the 3 recombinations 0.28 eV (22%) too high. In rev-vdW-DF2, 29 differences between them of over 0.2 eV (0.87 on average) were 58% off, and 86% had the right sign. So rev-vdW-DF2 missed our pass mark (0.2 eV and 25%, with differences under 50% off and 85% right in sign). RPBE met it. Trends between faces are barely tested. No measured case had a halogen, a precursor or a large ligand, or was on Mo or a silicide.", "In all 26 whole reactions that were checked against tabulated enthalpies (of metal halides, carbonyls and RuO₄), all four methods put the way from the gaseous precursor to the film too far uphill, by a mean 1.6 to 1.9 eV a molecule (47% to 57% of the mean size). Their spread doesn't show this error, and how it's shared among the steps is unknown.", "A random 162 steps were searched again on PET-MAD alone, about three times as hard and from another seed. In rev-vdW-DF2 its top was over 0.1 eV lower (about 14% of a typical barrier) in 24, and that much higher in 11. Only 10 of the lower ones were converged saddles that lead to the products, and those were at most 0.5 eV lower.", "As a test of the program alone, VASP made r²SCAN+rVV10 single points on the same structures for 1099 steps of smaller fragments without spin. Its barriers differed from our DFT code's by a mean 0.004 eV (0.6% of their mean size), and by at most 0.03."], "outcome": "The top is a saddle that was converged on DFT's forces, with a negative curvature along its mode. DFT relaxations from its two sides gave the structures before and after it. Those could stop at 0.05 eV/Å, so either may be a shelf and no true minimum.", "top_above_the_reactants_eV": {"rev-vdW-DF2": 1.0, "r²SCAN+rVV10": 1.13, "optB88-vdW": 1.03, "RPBE": 1.16, "range": "0.16 eV, 15% of their mean size (0.13 eV without RPBE)"}, "reaction_energy_eV": {"rev-vdW-DF2": -0.28, "r²SCAN+rVV10": -0.24, "optB88-vdW": -0.3, "RPBE": -0.26, "range": "0.06 eV, 22% of their mean size (0.06 eV without RPBE)", "signs": "agree"}, "rates": {"about": "By transition-state theory, at kT/h over the highest in free energy of the top and the two sides, with no tunnelling, diffusion or count of equivalent paths. Where two fragments meet, a constant is per site, and is to be multiplied by both coverages. The adsorbate's atoms vibrate harmonically on a rigid slab, with imaginary modes and those under 50 cm⁻¹ raised to that, which understates the entropy of what is loosely bound.", "°C": [200, 300, 400], "forward": {"rev-vdW-DF2_zero_point_change_to_the_top_eV": -0.16, "rev-vdW-DF2_prefactor_over_the_top_at_300_°C_per_s": "3.0e+12", "log10_rate_constant_per_s": {"rev-vdW-DF2": [3.5, 5.1, 6.2], "r²SCAN+rVV10": [2.1, 3.9, 5.2], "optB88-vdW": [3.2, 4.9, 6.0], "RPBE": [1.8, 3.7, 5.0], "range": [1.7, 1.4, 1.2], "range_without_RPBE": [1.4, 1.2, 1.0]}}, "backward": {"rev-vdW-DF2_zero_point_change_to_the_top_eV": -0.08, "rev-vdW-DF2_prefactor_over_the_top_at_300_°C_per_s": "5.2e+12", "log10_rate_constant_per_s": {"rev-vdW-DF2": [-0.2, 2.1, 3.8], "r²SCAN+rVV10": [-1.1, 1.4, 3.1], "optB88-vdW": [-0.6, 1.8, 3.4], "RPBE": [-1.6, 0.9, 2.7], "range": [1.4, 1.2, 1.1], "range_without_RPBE": [0.9, 0.7, 0.7]}}}, "in_rev-vdW-DF2": {"apart": {"MoO(OH)*": "Mo to 3 Mo and 3 Si; O to 2 Mo", "MoO2*": "Mo to 3 Mo and 3 Si; O to 2 Mo", "H*": "H to 2 Mo"}, "along_the_path": {"before": {"eV_against_the_top_on_the_structures_mesh": -0.99, "parting_O2–H3_Å": 0.97, "bonded": "Mo to 3 Mo and 3 Si; O to 2 Mo"}, "top": {"eV_against_the_top_on_the_structures_mesh": 0.0, "parting_O2–H3_Å": 1.28, "bonded": "Mo to 3 Mo and 3 Si; H to 1 Mo; O to 2 Mo"}, "after": {"eV_against_the_top_on_the_structures_mesh": -1.19, "parting_O2–H3_Å": 3.34, "bonded": "Mo to 3 Mo and 3 Si; H to 2 Mo; O to 2 Mo"}}, "at_the_top": {"bonds_to_the_slab_Å": {"Mo1–Si(s)": [2.38, 2.61, 2.75], "Mo1–Mo(s)": [2.96, 3.1, 3.17], "H3–Mo(s)": [2.05], "O4–Mo(s)": [2.05, 2.2]}, "own_bonds_Å": {"Mo1–O2": 1.83, "Mo1–O4": 1.98}, "bader_charge_e": -0.8, "bader_charges_e": {"Mo1": 1.05, "O2": -0.91, "H3": 0.12, "O4": -1.06}, "work_function_eV": {"clean": 4.92, "with_it": 4.87}, "d_band_centre_of_the_bonded_atoms_when_clean_eV": -0.34, "largest_move_of_a_slab_atom_Å": 0.32, "wavenumbers_cm-1": "1308i 83 130 181 191 238 279 388 473 699 738 1086", "structure_Å": "Mo1 0.00 0.00 0.82; O2 0.78 -1.50 1.51; H3 0.90 -2.48 0.69; O4 -1.92 0.44 0.61; Mo(s) 0.98 0.77 -2.02; Si(s) -0.61 -1.21 -1.14; Mo(s) -1.62 1.71 -0.97; Mo(s) 2.00 -1.77 -0.89; Si(s) 2.54 0.72 0.07; Si(s) 0.79 2.38 0.08; Mo(s) -3.38 -0.28 -0.86"}}, "run_times": ["a search for a fragment's poses with the learned potential PET-MAD (58 atoms): 418 s on 16 vCPUs (AMD EPYC).", "a search for a step's saddles with the learned potential PET-MAD (58 atoms): 1,067 s on 16 vCPUs (Intel Xeon).", "rev-vdW-DF2 search for a saddle and its ends in our DFT code, with the learned potential PET-MAD choosing the steps, 2 runs (58 atoms): 664 to 1,250 s each on 16 vCPUs (Intel Xeon).", "rev-vdW-DF2 relaxation of a slab in our DFT code (54 atoms): 20 s on 16 vCPUs (AMD EPYC).", "rev-vdW-DF2 single point on a slab in our DFT code, with a search for lower electronic states, 3 runs (54 to 58 atoms): 14 to 284 s each on 16 vCPUs (AMD EPYC, Intel Xeon).", "r²SCAN+rVV10 single point on a slab in our DFT code, with a search for lower electronic states, 2 runs (54 to 58 atoms): 87 to 105 s each on 16 vCPUs (Intel Xeon).", "optB88-vdW single point on a slab in our DFT code, with a search for lower electronic states, 2 runs (54 to 58 atoms): 19 to 66 s each on 16 vCPUs (AMD EPYC).", "RPBE single point on a slab in our DFT code, with a search for lower electronic states, 2 runs (54 to 58 atoms): 16 to 61 s each on 16 vCPUs (AMD EPYC, Intel Xeon).", "searches for saddles and their ends with a learned potential, and not DFT (58 atoms): 17 s on one shared H100.", "rev-vdW-DF2 force constants of an adsorbate by finite differences in our DFT code (58 atoms): 191 s on 16 vCPUs (AMD EPYC)."]}